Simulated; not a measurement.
{"formula": "Rb3La2YS6", "space_group": "C2/m", "property": "refractive index and optical absorption", "method": {"name": "r²SCAN+rVV10 by independent particles, moved to HSE06's gap, without excitons, local fields, phonons or spin–orbit coupling", "program": "dft", "known_error": "In our tests on 54 crystals with direct gaps over 1.2 eV, it missed the refractive index measured below the gap by 3% on average, while Abbe numbers were about a quarter too high, and absorption near the edge was often only half the measured."}, "notes": ["r²SCAN+rVV10 misplaces the f levels of La, so the transitions from or to them are unreliable.", "The onsets share the error of HSE06's gap. In our tests on 150 semiconductors to which it gave 1 to 4 eV, HSE06 missed the measured gap by 0.3 eV on average, and was up to about 1 eV too narrow in ionic ones.", "Coordinates of k are in the reciprocal axes of the conventional cell.", "The remaining notes are on the crystal's structure and ground state.", "The gap in r²SCAN+rVV10 is typically 20 to 30% too narrow, by our tests."], "values": {"refractive_index_at_long_wavelengths": 2.13, "electronic_permittivity": 4.52, "refractive_index_at_589_nm": 2.22, "refractive_index_at_589_nm_by_polarisation": {"perpendicular to the ab plane": 2.14, "along b": 2.26, "along a": 2.26}, "birefringence_at_long_wavelengths": 0.096, "birefringence_at_589_nm": 0.119, "abbe_number": 15, "onset_of_direct_absorption_at_1_per_μm_eV": 3.72, "onset_above_band_gap_eV": 0.31, "onset_of_direct_absorption_at_10_per_μm_eV": 3.85, "direct_absorption_at_589_nm_per_μm": 0, "efficiency_of_an_ideal_solar_cell_0.5_μm_thick_by_direct_absorption_percent": 0.5}, "structure": {"cell": {"a": 7.298, "b": 12.643, "c": 7.982, "beta": 107.77}, "sites": [["Rb", "2a", 0, 0, 0], ["Rb", "4g", 0, 0.332, 0], ["La", "4h", 0, 0.1665, 0.5], ["Y", "2d", 0, 0.5, 0.5], ["S", "4i", 0.2454, 0, 0.6989], ["S", "8j", 0.2267, 0.3394, 0.6984]], "relaxed_in": "r²SCAN+rVV10", "starting_structure": "a calculated one from the Alexandria database"}, "ground_state": {"method": "r²SCAN+rVV10", "program": "dft", "energy_above_hull_meV_per_atom": 7, "magnetic_order": "none"}, "notes_on_the_results": {"notes": ["Every transition is moved up by 0.59 eV, which makes the least direct gap 3.61 eV, as in HSE06. The band gap in HSE06 is 3.40 eV, and without phonons nothing is absorbed between the two.", "The transition across r²SCAN+rVV10's least direct gap, at the zone-boundary point k = (0.5, 0.5, −0.5), is forbidden or nearly so: its Kane energy 2|p|²/m is under 0.01 eV. The first transition at that point whose mean Kane energy is 1 eV or more lies 0.12 eV higher.", "The polarisations' onsets lie close together: their spread, from where one reaches 1 per μm to where all do, is 0.03 eV.", "Up to 11 eV, the mean ε₂, smoothed by 0.1 eV, has peaks of 4.7 at 4.5 eV, 5.5 at 5.2 eV and 6.6 at 7.5 eV."]}, "run_times": {"this_property": ["HSE06 single point with band energies (12 atoms, 30 k-points, bands at 5 k-points): 12 s on 16 vCPUs (AMD EPYC).", "r²SCAN+rVV10 single point with independent-particle optics (12 atoms, 48 k-points, 139 bands, k·p interpolation between the k-points): 78 s on 4 vCPUs (Intel Xeon).", "r²SCAN+rVV10 single point with independent-particle optics (12 atoms, 48 k-points, 1 k-point for the optics, 56 empty bands): 30 s on 4 vCPUs (Intel Xeon).", "Together these used 10 vCPU-minutes."]}}